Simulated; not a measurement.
{"property": "formation energy and charge levels of a defect in a 2D semiconductor or insulator", "host": "monolayer PtSe₂ (1T)", "formula": "PtSe2", "defect": "an interstitial of Co inside the layer", "symbol": "Co_i", "series": ["Interstitials in monolayer PtSe₂, with what is put in changing", "Monolayers with Co as an interstitial, with the host changing"], "method": "Plane-wave PAW DFT in our DFT code, on a free-standing monolayer that repeats only in its plane, with no symmetry and no vibrations. r²SCAN+rVV10 made 115 rough relaxations in a cell of 36 sites at one k-point, from different sites, remade bonds, random moves and net spins, and from the lowest neutral shapes among 120 relaxations in the learned potential PET-MAD and in another. r²SCAN+rVV10 relaxed the lowest few at each charge in the main cell of 75 sites at Γ, and HSE06, which has no dispersion here, relaxed the lowest few of those, and each charge's shape at the next. r²SCAN+rVV10 also tried HSE06's lowest. rev-vdW-DF2 relaxed only r²SCAN+rVV10's lowest, or failing that HSE06's. Each of these three functionals has its own lattice, which is held. Forces were brought under 0.025 eV/Å. The charges from −2 to +2 were tried. The screened hybrid is a single point on HSE06's structure. It is r²SCAN with a share of exact exchange that follows the sheet's calculated screening, from 6% at short range to 100% at long range. Spin–orbit coupling is only in the values that name it, which are single points with any moment along the normal. Each listed charge's lowest state in the main cell was tested by our DFT code's search for lower electronic states. A charged cell is corrected to a lone defect by our own form of the dielectric-slab correction (after Komsa and others, Phys. Rev. X 4, 031044), with r²SCAN+rVV10's static polarisabilities and the far atoms' potentials.", "lab_check_and_known_error": "This kind missed its lab check for levels, sites and ionisation energies, and passed it for the type of doping. The levels were measured by tunnelling in Mo and W dichalcogenides on substrates, while these sheets are free, and are themselves uncertain by 0.1 to 0.35 eV. With spin–orbit shifts added, HSE06's one-electron levels missed 21 measured depths by 0.30 eV on average (14% of the gap, against a mark of 10%), mostly by being shallower, and ordered 87% of clearly different pairs rightly. Its charge transition levels missed 12 by 0.29 eV (15%), the screened hybrid's by 0.27 (14%), and both ordered only 55% rightly. HSE06 had the measured type of doping in 24 of 26 cases, and the site, shape or spin in 10 of 14, some of them measured on thicker crystals, and two hosts' ionisation energies missed by 3% on average. Before doubtful measurements were set aside those were 25 of 29, 10 of 15 and, for three hosts, 6%. No formation energy was checked against a measurement. In r²SCAN+rVV10, and mostly in Mo and W dichalcogenides, a cell about twice as large moved formation energies and levels by 0.02 eV on average (under 1% of the mean energy or gap), though a shallow carrier's can move by 0.2. In that functional VASP repeated 49 formation energies to 0.02 eV on average (0.7% of their mean size), and 99 levels to under 0.01 eV (0.3% of the gap). In 59 cases from across this kind, a search with three times the starts found an HSE06 state that was over 0.1 eV lower (4% of a typical gap) at 10 of 195 charges, by up to 0.85 eV, though at none in a Mo or W dichalcogenide.", "definitions": "A defect counts as named while its guests stay near their sites and no other atom leaves its own by most of a bond. Other defects of the same atoms, such as swaps, weren't searched in full. Charge transition levels are thermodynamic, between the lowest shapes and spins found at each charge, and include the weakly screened energy of charging a sheet in vacuum. Of the band gaps, only the screened hybrid's and G₀W₀'s have that energy too, so a level just beyond another method's edge (a negative depth) can be inside a free sheet's gap. The screened hybrid's depths can be a few tenths of an eV too large, as its gap is mostly wider than G₀W₀'s and lacks spin–orbit coupling. A substrate or a dielectric would narrow the gap, and make donors and acceptors shallower. A carrier spreads over the cell if its mean weight on the outer half of the atoms is over 60% of that on all. A charge that is only such a carrier isn't counted, and a method that doesn't hold a charge has no value for its levels. A defect that is positive at mid-gap acts as a donor, and one that is negative as an acceptor, while a neutral one may still be a deep trap. There two charges are given where a level lies within 0.1 eV, and a neutral defect's spread carrier counts as given up. The screening length is 2π times the in-plane polarisability. One-electron levels are Kohn–Sham eigenvalues above that method's valence band, aligned by the far atoms with no charge correction. They're among the ten bands on either side of the last filled one, less those that spread over the cell. Without spin or spin–orbit coupling each holds two electrons. HSE06's solid reservoirs have r²SCAN+rVV10's cells, which are scaled to its own minimum unless they hold layers, chains or molecules. In a limit that is rich in one of the host's elements, the monolayer sets the other's, and no further compound is considered. A method in which the monolayer is unstable against its elements has no such limits. Heights count from the bent sheet, and nearest atoms are in Å from the defect's middle, with z along the normal. Moments are Hirshfeld's. A small v is a vacancy.", "notes": ["HSE06 suits metals poorly, so its formation energies that rest on metallic Pt are less sure, though the levels don't rest on that. In HSE06, r²SCAN+rVV10 and rev-vdW-DF2 that metal has a cohesion of about 4.9, 6.1 and 5.9 eV an atom.", "The functionals differ over magnetic metals, and HSE06 suits them least, so formation energies from metallic Co are less sure, though the levels don't rest on that. In HSE06, r²SCAN+rVV10 and rev-vdW-DF2 that metal has 2.0, 1.7 and 1.6 μB, and a cohesion of 3.2, 4.9 and 5.2 eV an atom.", "Co_i(+1) has another spin within 0.05 eV in HSE06, so its spin is undecided.", "Co_i(-1) has another spin within 0.05 eV in HSE06, so its spin is undecided.", "In HSE06 the level to the charge +2 lies well inside the valence band, and isn't listed.", "In HSE06 the level to the charge -2 lies well inside the conduction band, and isn't listed.", "In HSE06 the charge +1 is stable over less than 0.15 eV, which is within the method's error."], "host_values": {"lattice_constants_Å": {"HSE06": [3.692], "r²SCAN+rVV10": [3.684], "rev-vdW-DF2": [3.719]}, "bonds_in_HSE06_Å": {"Pt–Se": [2.5]}, "band_gap_eV": {"HSE06": 1.98, "screened hybrid": 2.47, "r²SCAN+rVV10": 1.57, "rev-vdW-DF2": 1.3, "r²SCAN+rVV10 with spin–orbit coupling": 1.4, "G₀W₀ from r²SCAN, on HSE06's structure": 2.35}, "valence_band_from_the_vacuum_eV": {"HSE06": -6.13, "screened hybrid": -6.44, "r²SCAN+rVV10": -5.95, "rev-vdW-DF2": -5.86, "r²SCAN+rVV10 with spin–orbit coupling": -5.75}, "static_screening_length_in_r²SCAN+rVV10_Å": 45.9, "formation_energy_eV_per_formula_unit": {"HSE06": -1.55, "r²SCAN+rVV10": -1.06, "rev-vdW-DF2": -0.88}}, "formation_energy_when_neutral_eV": {"caution": "Some of these results are doubtful; see the notes after them.", "from hcp Co": {"HSE06": 1.09, "r²SCAN+rVV10": 1.82, "rev-vdW-DF2": 2.2}, "notes_on_the_results": {"caution": ["The defect overlaps its images, so this value depends on the cell's size. In r²SCAN+rVV10 it moves by +0.13 eV from Γ to the zone's boundary."]}}, "energy_released_as_the_free_neutral_atom_joins_the_sheet_eV": {"HSE06": 2.15, "r²SCAN+rVV10": 3.08, "rev-vdW-DF2": 2.97}, "charge_with_the_Fermi_level_at_mid_gap": {"HSE06": "0", "screened hybrid": "0", "r²SCAN+rVV10": "0", "rev-vdW-DF2": "0"}, "charges_stable_within_the_gap": {"HSE06": [1, 0, -1], "screened hybrid": [1, 0, -1]}, "charge_transition_levels": [{"transition": "(+1/0)", "caution": "Some of these results are doubtful; see the notes after them.", "from_the_vacuum_eV": {"HSE06": -6.11, "screened hybrid": -6.03, "r²SCAN+rVV10": -5.93, "rev-vdW-DF2": -5.84, "r²SCAN+rVV10 with spin–orbit coupling": -5.91}, "above_the_valence_band_eV": {"HSE06": 0.03, "screened hybrid": 0.41, "r²SCAN+rVV10": 0.02, "rev-vdW-DF2": 0.02, "r²SCAN+rVV10 with spin–orbit coupling": -0.16}, "below_the_conduction_band_eV": {"HSE06": 1.95, "screened hybrid": 2.06, "r²SCAN+rVV10": 1.55, "rev-vdW-DF2": 1.29, "r²SCAN+rVV10 with spin–orbit coupling": 1.55}, "notes_on_the_results": {"caution": ["At the charge +1 the same atoms were 0.3 eV lower as another defect, in r²SCAN+rVV10's rough search, which isn't counted."]}}, {"transition": "(0/-1)", "from_the_vacuum_eV": {"HSE06": -4.75, "screened hybrid": -4.78, "r²SCAN+rVV10": -4.73, "rev-vdW-DF2": -4.71, "r²SCAN+rVV10 with spin–orbit coupling": -4.72}, "above_the_valence_band_eV": {"HSE06": 1.38, "screened hybrid": 1.67, "r²SCAN+rVV10": 1.22, "rev-vdW-DF2": 1.15, "r²SCAN+rVV10 with spin–orbit coupling": 1.03}, "below_the_conduction_band_eV": {"HSE06": 0.6, "screened hybrid": 0.81, "r²SCAN+rVV10": 0.35, "rev-vdW-DF2": 0.15, "r²SCAN+rVV10 with spin–orbit coupling": 0.37}}], "agreement_of_the_methods": "HSE06, r²SCAN+rVV10 and rev-vdW-DF2 agree on the sign of the formation energy from the elements, and span 1.11 eV, or 50% of the largest. HSE06, screened hybrid, r²SCAN+rVV10 and rev-vdW-DF2 agree on its charge at mid-gap. From the vacuum, the 4 functionals' (+1/0) levels span 0.27 eV, or 14% of HSE06's gap. From the vacuum, the 4 functionals' (0/-1) levels span 0.07 eV, or 4% of HSE06's gap.", "states": [{"charge": 1, "method": "HSE06", "net_spin_μB": 2, "structure": "One Pt lies 1.56 Å along the normal and 0.17 Å sideways from a site of Pt, with 3 Se at 2.37 Å and 1 Co at 2.56 Å. From it, that site's other neighbours are 3 Se at 3.74 and 3.95 (×2) Å. One Co lies 0.98 Å along the normal from a site of Pt, with 3 Se at 2.43 Å and 1 Pt at 2.56 Å.", "largest_moments_μB": ["Co 2.57", "Se -0.09", "Se -0.09", "Pt -0.06", "Se -0.05"], "Bader_charges_e": ["Pt -0.10", "Co +0.88"], "one_electron_levels_in_the_gap_eV": {"HSE06": ["0.55: up, empty, 68% on Se, 30% on Pt", "1.01: up, empty, 57% on Se, 42% on Pt", "0.08: down, filled, 79% on Se, 19% on Pt", "1.02: down, empty, 56% on Se, 43% on Pt"], "r²SCAN+rVV10 with spin–orbit coupling": ["0.01: filled", "0.20: empty", "0.51 (×2): empty", "1.30: empty", "1.37 (×2): empty"]}, "charge_correction_eV": 0.72, "nearest_atoms": ["Pt -0.10 -0.06 -1.57", "Co 0.05 0.03 0.98", "Se 0.19 -2.41 -1.55", "Se -1.99 1.37 -1.54", "Se 1.96 1.13 -1.47", "Se -2.00 -1.16 1.46", "Se 2.10 -1.17 1.53", "Se 0.04 2.40 1.53", "Pt 3.69 0.01 0.01", "Pt 1.85 3.19 0.01", "Pt -3.61 0.06 -0.04", "Pt -1.76 -3.15 -0.04", "Pt 1.92 -3.19 0.06", "Pt -1.81 3.26 0.06"], "next_states_found": [{"higher_by_eV": {"HSE06": 0.03}, "net_spin_μB": 4, "structure": "One Pt lies 1.60 Å along the normal and 0.12 Å sideways from a site of Pt, with 3 Se at 2.37 Å and 1 Co at 2.55 Å. From it, that site's other neighbours are 3 Se at 3.80 and 3.95 (×2) Å. One Co lies 0.95 Å along the normal from a site of Pt, with 3 Se at 2.44 Å and 1 Pt at 2.55 Å."}, {"higher_by_eV": {"HSE06": 0.28}, "net_spin_μB": 4, "structure": "One Pt lies 1.19 Å along the normal and 0.41 Å sideways from a site of Pt, with 4 Se at 2.39 (×2), 2.46 and 2.52 Å and 1 Co at 2.60 Å. From it, that site's other neighbours are 2 Se at 4.00 Å. One Co lies 1.07 Å along the normal and 0.79 Å sideways from a site of Pt, with 4 Se at 2.36 (×2), 2.66 and 2.73 Å and 1 Pt at 2.60 Å. The sheet bends by 0.2 Å across the cell."}]}, {"charge": 0, "method": "HSE06", "net_spin_μB": 3, "structure": "One Pt lies 1.49 Å along the normal and 0.29 Å sideways from a site of Pt, with 3 Se at 2.37 (×2) and 2.40 Å and 1 Co at 2.52 Å. From it, that site's other neighbours are 3 Se at 3.59 and 3.94 (×2) Å. One Co lies 1.01 Å along the normal from a site of Pt, with 3 Se at 2.43 Å and 1 Pt at 2.52 Å.", "largest_moments_μB": ["Co 2.59", "Pt 0.10"], "Bader_charges_e": ["Pt -0.10", "Co +0.88"], "one_electron_levels_in_the_gap_eV": {"HSE06": ["0.23: up, filled, 77% on Se, 21% on Pt", "1.33: up, empty, 53% on Se, 46% on Pt", "0.18: down, filled, 77% on Se, 21% on Pt", "1.37: down, empty, 53% on Se, 46% on Pt"], "r²SCAN+rVV10 with spin–orbit coupling": ["0.10: filled", "0.17: filled", "0.75: empty", "0.80: empty"]}, "nearest_atoms": ["Pt -0.17 -0.10 -1.49", "Co 0.09 0.05 1.01", "Se 0.28 -2.43 -1.52", "Se -1.96 1.45 -1.51", "Se 1.91 1.11 -1.43", "Se -1.97 -1.14 1.44", "Se 2.12 -1.17 1.52", "Se 0.04 2.43 1.53", "Pt 3.70 0.01 -0.01", "Pt 1.86 3.21 -0.01", "Pt -1.71 -3.14 -0.06", "Pt -3.57 0.09 -0.06", "Pt -1.80 3.33 0.08", "Pt 1.98 -3.22 0.08"], "next_states_found": [{"higher_by_eV": {"HSE06": 0.19}, "net_spin_μB": 5, "structure": "One Pt lies 1.71 Å along the normal from a site of Pt, with 3 Se at 2.40 Å and 1 Co at 2.55 Å. From it, that site's other neighbours are 3 Se at 3.94 Å. One Co lies 0.84 Å along the normal from a site of Pt, with 3 Se at 2.43 Å and 1 Pt at 2.55 Å."}, {"higher_by_eV": {"HSE06": 0.23}, "net_spin_μB": 1, "structure": "One Pt lies 1.69 Å along the normal from a site of Pt, with 3 Se at 2.40 Å and 1 Co at 2.56 Å. From it, that site's other neighbours are 3 Se at 3.94 Å. One Co lies 0.86 Å along the normal from a site of Pt, with 3 Se at 2.43 Å and 1 Pt at 2.56 Å. Its moments are opposed (a broken-symmetry state), so this isn't a true gap between multiplets."}]}, {"charge": -1, "method": "HSE06", "net_spin_μB": 4, "structure": "One Pt lies 1.61 Å along the normal and 0.24 Å sideways from a site of Pt, with 3 Se at 2.39 (×2) and 2.45 Å and 1 Co at 2.49 Å. From it, that site's other neighbours are 3 Se at 3.70 and 3.96 (×2) Å. One Co lies 0.88 Å along the normal from a site of Pt, with 3 Se at 2.43 Å and 1 Pt at 2.49 Å.", "largest_moments_μB": ["Co 2.58", "Pt 0.52", "Se 0.21", "Se 0.07", "Se 0.06", "Se 0.06", "Se 0.05"], "Bader_charges_e": ["Pt -0.20", "Co +0.88"], "one_electron_levels_in_the_gap_eV": {"HSE06": ["0.00: up, filled, 80% on Se, 15% on Pt, 5% on Co", "0.49: up, filled, 67% on Se, 31% on Pt", "0.78: up, filled, 59% on Se, 39% on Pt", "0.01: down, filled, 79% on Se, 20% on Pt", "0.52: down, filled, 65% on Se, 34% on Pt", "1.80: down, empty, 52% on Se, 47% on Pt"], "r²SCAN+rVV10 with spin–orbit coupling": ["0.01: filled", "0.07: filled", "0.14: filled", "0.36: filled", "0.39: filled", "0.66: filled", "1.12: empty"]}, "charge_correction_eV": 0.77, "nearest_atoms": ["Pt -0.10 -0.06 -1.61", "Co 0.10 0.06 0.87", "Se 0.21 -2.42 -1.53", "Se -1.99 1.39 -1.53", "Se -1.94 -1.12 1.42", "Se 2.12 -1.14 1.47", "Se 0.07 2.41 1.47", "Se 2.01 1.16 -1.41", "Pt 1.91 3.24 0.00", "Pt 3.76 0.04 0.00", "Pt -3.58 0.09 -0.04", "Pt -1.71 -3.15 -0.04", "Pt 1.98 -3.19 0.04", "Pt -1.77 3.31 0.04"], "next_states_found": [{"higher_by_eV": {"HSE06": 0.03}, "net_spin_μB": 2, "structure": "One Pt lies 1.62 Å along the normal and 0.23 Å sideways from a site of Pt, with 3 Se at 2.39 (×2) and 2.45 Å and 1 Co at 2.50 Å. From it, that site's other neighbours are 3 Se at 3.72 and 3.96 (×2) Å. One Co lies 0.87 Å along the normal from a site of Pt, with 3 Se at 2.41 and 2.43 (×2) Å and 1 Pt at 2.50 Å. Its moments are opposed (a broken-symmetry state), so this isn't a true gap between multiplets."}]}], "lowest_neutral_shapes_of_the_search": [{"method": "r²SCAN+rVV10, roughly, in the small cell", "above_the_lowest_eV": 0.0, "net_spin_μB": 3, "structure": "One Pt lies 1.50 Å along the normal and 0.28 Å sideways from a site of Pt, with 3 Se at 2.37 (×2) and 2.41 Å and 1 Co at 2.48 Å. From it, that site's other neighbours are 3 Se at 3.61 and 3.87 (×2) Å. One Co lies 0.97 Å along the normal from a site of Pt, with 3 Se at 2.37 Å and 1 Pt at 2.48 Å."}, {"method": "r²SCAN+rVV10, roughly, in the small cell", "above_the_lowest_eV": 0.18, "net_spin_μB": 1, "structure": "One Pt lies 1.64 Å along the normal from a site of Pt, with 3 Se at 2.39 Å and 1 Co at 2.51 Å. From it, that site's other neighbours are 3 Se at 3.85 (×2) and 3.88 Å. One Co lies 0.87 Å along the normal from a site of Pt, with 3 Se at 2.37 (×2) and 2.38 Å and 1 Pt at 2.51 Å."}, {"method": "r²SCAN+rVV10, roughly, in the small cell", "above_the_lowest_eV": 0.56, "net_spin_μB": 3, "structure": "One Co lies 0.99 Å from the sheet's middle plane, in a hollow, with 4 Se at 2.31 (×2), 2.53 and 2.88 Å and 3 Pt at 2.55 and 2.74 (×2) Å. Of the host's atoms, these have drawn apart: Pt–Se from 2.51 to 3.72 Å and Pt–Se from 2.51 to 3.73 Å. The sheet bends by 0.2 Å across the cell."}, {"method": "r²SCAN+rVV10, roughly, in the small cell", "above_the_lowest_eV": 0.57, "net_spin_μB": 3, "structure": "One Pt lies 1.42 Å along the normal and 0.84 Å sideways from a site of Pt, with 3 Se at 2.36 (×2) and 2.47 Å and 1 Co at 2.49 Å. From it, that site's other neighbours are 3 Se at 3.08, 4.13 and 4.15 Å. One Co lies 0.52 Å along the normal and 0.66 Å sideways from a site of Pt, with 4 Se at 2.33 (×2), 2.40 and 2.54 Å and 1 Pt at 2.49 Å."}], "run_times": ["r²SCAN+rVV10 single point in our DFT code (36 atoms): 16 s on 4 vCPUs (AMD EPYC).", "r²SCAN+rVV10 rough relaxations of the search, up to eight in turn, in our DFT code, 21 runs (37 atoms): 205 to 1,920 s each on 4 vCPUs (AMD EPYC, Intel Xeon).", "relaxations with a learned potential, and not DFT (37 atoms): 13 s on one shared H100.", "relaxations with the learned potential PET-MAD, and not DFT (37 atoms): 145 s on 16 vCPUs (AMD EPYC).", "r²SCAN+rVV10 single point in our DFT code, 7 runs (75 to 76 atoms): 33 to 253 s each on 16 vCPUs (AMD EPYC, Intel Xeon).", "r²SCAN+rVV10 relaxation in our DFT code, 15 runs (76 atoms): 114 to 632 s each on 16 vCPUs (AMD EPYC, Intel Xeon).", "HSE06 single point in our DFT code (75 atoms): 15 s on one H200.", "HSE06 relaxation in our DFT code, 23 runs (76 atoms): 16 to 50 s each on one H100.", "HSE06 search for a lower electronic state in our DFT code, 5 runs (76 atoms): 34 to 50 s each on one H100.", "r²SCAN+rVV10 search for a lower electronic state in our DFT code, 5 runs (76 atoms): 227 to 516 s each on 16 vCPUs (AMD EPYC, Intel Xeon).", "screened hybrid single point in our DFT code (75 atoms): 23 s on one H200.", "screened hybrid single point with a search for a lower electronic state in our DFT code, 5 runs (76 atoms): 95 to 117 s each on one H100.", "rev-vdW-DF2 single point in our DFT code (75 atoms): 21 s on 16 vCPUs (AMD EPYC).", "rev-vdW-DF2 relaxation with a search for a lower electronic state in our DFT code, 5 runs (76 atoms): 94 to 290 s each on 16 vCPUs (AMD EPYC, Intel Xeon).", "r²SCAN+rVV10 spin–orbit single point in our DFT code (75 atoms): 12 s on one H100.", "r²SCAN+rVV10 spin–orbit single point with a search for a lower electronic state in our DFT code, 5 runs (76 atoms): 31 to 40 s each on one H100."]}